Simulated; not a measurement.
{"formula": "AgPd(SO4)2", "space_group": "P-1", "property": "relaxed structure and formation energy", "method": {"name": "r²SCAN", "program": "dft", "known_error": "On oxides and halides in our tests, it missed measured formation enthalpies by 0.07 eV per atom and volumes by 1% on average. Its competing phases and elements may have used any of our builds. Put on one zero, their energies agreed within 0.13 meV per atom in nine of ten, but about one magnetic run in fifty ended in another state."}, "notes": ["A learned potential took the relaxation's first steps, and DFT finished it. No distortion of lower symmetry was looked for, except any that an order of spins or orbitals brings, so the crystal may be unstable against one.", "The hull is built from a list of measured and predicted phases of these elements, in the same method. Most of those were relaxed by a learned potential and then loosely by DFT, which in a few left the potential's cell as it was.", "In our tests the cohesive energies of 22 transition metals missed by 0.4 eV per atom on average, and a compound carries its elements' errors in proportion.", "A label such as O1 counts that element's sites, in the structure's order.", "Our list of phases has no other structure of this formula, so none was compared.", "Its gap is called direct or indirect in the zone of the magnetic cell, which is twice as large as the crystal's primitive cell and folds its bands.", "r²SCAN can choose the wrong magnetic order, or give one to a crystal that really has none."], "caution": "Some of these results are doubtful; see the notes after them.", "structure": {"cell": {"a": 4.663, "b": 4.756, "c": 7.794, "alpha": 75.55, "beta": 73, "gamma": 60.92}, "sites": [["Ag", "1a", 0, 0, 0], ["Pd", "1h", 0.5, 0.5, 0.5], ["S", "2i", 0.2344, 0.2517, 0.259], ["O", "2i", 0.0894, 0.4709, 0.6693], ["O", "2i", 0.2119, 0.9429, 0.318], ["O", "2i", 0.3078, 0.3185, 0.0626], ["O", "2i", 0.4873, 0.766, 0.671]], "relaxed_in": "r²SCAN", "before_relaxation": {"source": "a calculated one from the Alexandria database", "space_group": "R-3", "cell": {"a": 4.79, "c": 23.323}, "sites": [["Ag", "3a", 0, 0, 0], ["Pd", "3b", 0, 0, 0.5], ["S", "6c", 0, 0, 0.244], ["O", "6c", 0, 0, 0.3071], ["O", "18f", 0.0021, 0.2977, 0.2228]]}}, "values": {"formation_energy_eV_per_atom": -1.023, "energy_above_hull_meV_per_atom": 18, "cohesive_energy_eV_per_atom": 3.99, "band_gap_eV": 0.9, "gap_is_direct": false, "least_direct_gap_eV": 1.0, "density_g_per_cm3": 4.71, "volume_Å3_per_atom": 11.94, "magnetic_order": "antiferromagnetic", "kind_of_order_is_decided_in_this_method": true, "net_moment_μB_per_formula_unit": 0.0, "dimensions_of_bonding": 3, "is_polar": false, "nearest_neighbours_Å": {"S–O": 1.46, "Pd–O": 2.03, "Ag–O": 2.74}, "neighbours": {"Ag": "12 O at 2.74 to 3.04 Å [distorted AgO₁₂ cuboctahedron]", "Pd": "6 O (4 at 2.03 and 2 at 2.26 Å)", "S": "4 O (1 at 1.46, 1 at 1.47 and 2 at 1.51 Å)", "O1, O2 and O4": "1 S at 1.47 to 1.51 Å, 1 Pd at 2.03 to 2.26 Å (S–O–Pd 127 to 131°) and 1 Ag at 2.83 to 3.04 Å", "O3": "1 S at 1.46 Å and 3 Ag (1 at 2.74, 1 at 2.77 and 1 at 2.81 Å)"}, "shortest_distances_of_other_pairs_Å": {"Ag–S": 3.24}, "lowest_mixture_of_other_formulas": [{"formula": "PdSO4", "space_group": "P4_2/m", "share_of_atoms": 0.5, "formation_energy_eV_per_atom": -1.07, "structure_is_from": "OQMD"}, {"formula": "AgSO4", "space_group": "C2/c", "share_of_atoms": 0.5, "formation_energy_eV_per_atom": -1.013, "structure_is_from": "the Materials Project"}], "energy_above_that_mixture_meV_per_atom": 18}, "notes_on_the_results": {"notes": ["The crystal's relaxation began in space group R-3 with 12 atoms in the primitive cell, and didn't keep that symmetry.", "Through its 12 O, Ag shares edges with 6 Ag and 6 S, and corners with 6 Pd. Through its 6 O, Pd shares corners with 6 Ag and 6 S. Through its 4 O, S shares edges with 3 Ag, and corners with 3 Pd.", "The formation energy is relative to fcc Ag, fcc Pd (ferromagnetic in r²SCAN, unlike the real metal; the moments lower that metal by about 10 meV per Pd atom), orthorhombic S₈ and O₂ molecules.", "The starting structure's symmetry leaves electrons in a partly filled degenerate level, so strains that split it were tried too, and led to this state.", "Without a U, the gap in r²SCAN of a compound with moments on an open d shell can be several times too narrow."]}, "run_times": {"relaxation_and_ground_state": ["The learned potential PET-MAD, first guess at the structure, which DFT may not use (12 atoms): 10 s on 4 vCPUs (AMD EPYC).", "r²SCAN single point, 10 runs (12 atoms): from 5 s (196 k-points, light settings) to 16 s (81 k-points, spin-polarised, light settings) on 4 vCPUs (AMD EPYC), summing to 1.7 min.", "r²SCAN single point, 20 runs (spin-polarised): from 7 s (12 atoms, 256 k-points, light settings) to 48 s (48 atoms, 64 k-points, light settings) on 16 vCPUs (AMD EPYC), summing to 4.2 min.", "r²SCAN relaxation, 3 runs (12 atoms, spin-polarised): from 17 s (648 k-points, 2 steps) to 78 s (256 k-points, 19 steps) on 16 vCPUs (AMD EPYC), summing to 1.9 min.", "r²SCAN single point with band energies, 3 runs (24 atoms, 144 k-points, spin-polarised): from 27 s (bands at 30 k-points) to 49 s (bands at 261 k-points) on 16 vCPUs (AMD EPYC), summing to 1.9 min.", "Together these used 2.3 vCPU-hours."]}}